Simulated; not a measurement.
{"series": "Capture at the levels of Ga_Al–H_i in α-Al₂O₃", "what_changes": "the charge", "about": "These values are gathered from the members' own records, and the series may have further members that aren't given here. A pair of members is compared in the methods that have both. The methods disagree on it if two put it in opposite orders, each by more than any stated margin, and it's otherwise too close to tell if one is within that margin. Signs are counted likewise. A percentage is null where the mean size is within the margin. Agreement between methods doesn't show that they're right.", "quantities": [{"quantity": "the level above the valence band, in eV", "methods_and_checks": ["DFT, in supercells of 120 to 224 sites, with the screened hybrid HSE06, r²SCAN with 1/ε∞ of exact exchange (DD-r²SCAN), the middle-range hybrid HISS and plain r²SCAN. Each has its own band edges and its own curves, along the line between the two charges' minima. A small v is a vacancy. HSE06's levels passed their lab check, missing 55 measured ones, mostly in Si, Ge and GaN, by 0.13 eV on average (10% of the gap), while HISS's and r²SCAN's failed it. HSE06's differences within a host missed by 0.14 eV, nearly their own mean size, its only three in oxides were about 0.4 eV too shallow, and no gate oxide or silicon nitride was checked."], "members": [{"member": "(0/-1)", "note": "0 is never the stable charge.", "HSE06": 4.53, "DD-r²SCAN": 5.69, "HISS": 5.2, "r²SCAN": 3.78}, {"member": "(-1/-2)", "HSE06": 7.85, "DD-r²SCAN": 8.99, "HISS": 8.57, "r²SCAN": 7.03}], "agreement": {"margin": 0.03, "all methods": {"on_each_member's_sign": {"disagree": 0}, "on_each_pair's_order": {"disagree": 0}}, "DD-r²SCAN against HSE06": {"on_each_member's_sign": {"disagree": 0}, "on_each_pair's_order": {"disagree": 0}, "mean_difference": 1.15, "mean_absolute_difference_as_percent_of_the_mean_size": 18.6, "mean_absolute_difference_in_changes_between_members_as_percent_of_their_mean_size": 0.6}, "HISS against HSE06": {"on_each_member's_sign": {"disagree": 0}, "on_each_pair's_order": {"disagree": 0}, "mean_difference": 0.695, "mean_absolute_difference_as_percent_of_the_mean_size": 11.2, "mean_absolute_difference_in_changes_between_members_as_percent_of_their_mean_size": 1.5}, "r²SCAN against HSE06": {"on_each_member's_sign": {"disagree": 0}, "on_each_pair's_order": {"disagree": 0}, "mean_difference": -0.785, "mean_absolute_difference_as_percent_of_the_mean_size": 12.7, "mean_absolute_difference_in_changes_between_members_as_percent_of_their_mean_size": 2.1}}}, {"quantity": "the mean of the two charges' relaxation energies, in eV", "methods_and_checks": ["DFT, in supercells of 120 to 224 sites, with the screened hybrid HSE06, r²SCAN with 1/ε∞ of exact exchange (DD-r²SCAN), the middle-range hybrid HISS and plain r²SCAN. Each has its own band edges and its own curves, along the line between the two charges' minima. A small v is a vacancy. These missed their lab check: 20 in HSE06, mostly in GaN, were too large by 0.17 eV on average (53% of their mean), as an offset and not a factor, though changes within a host were good to 28%."], "members": [{"member": "(0/-1)", "note": "0 is never the stable charge.", "HSE06": 2.19, "DD-r²SCAN": 2.41, "HISS": 2.43, "r²SCAN": 2.11}, {"member": "(-1/-2)", "note": "HSE06's, DD-r²SCAN's, HISS's and r²SCAN's rest on an extended curve.", "HSE06": 1.69, "DD-r²SCAN": 1.89, "HISS": 1.87, "r²SCAN": 1.63}], "agreement": {"margin": 0.03, "all methods": {"on_each_member's_sign": {"disagree": 0}, "on_each_pair's_order": {"disagree": 0}}, "DD-r²SCAN against HSE06": {"on_each_member's_sign": {"disagree": 0}, "on_each_pair's_order": {"disagree": 0}, "mean_difference": 0.21, "mean_absolute_difference_as_percent_of_the_mean_size": 10.8, "mean_absolute_difference_in_changes_between_members_as_percent_of_their_mean_size": 4.0}, "HISS against HSE06": {"on_each_member's_sign": {"disagree": 0}, "on_each_pair's_order": {"disagree": 0}, "mean_difference": 0.21, "mean_absolute_difference_as_percent_of_the_mean_size": 10.8, "mean_absolute_difference_in_changes_between_members_as_percent_of_their_mean_size": 12.0}, "r²SCAN against HSE06": {"on_each_member's_sign": {"disagree": 0}, "on_each_pair's_order": {"disagree": 0}, "mean_difference": -0.07, "mean_absolute_difference_as_percent_of_the_mean_size": 3.6, "mean_absolute_difference_in_changes_between_members_as_percent_of_their_mean_size": 4.0}}}, {"quantity": "the classical barrier to capturing an electron, in eV, where the level is in the gap and the curves give one under 2.5", "methods_and_checks": ["DFT, in supercells of 120 to 224 sites, with the screened hybrid HSE06, r²SCAN with 1/ε∞ of exact exchange (DD-r²SCAN), the middle-range hybrid HISS and plain r²SCAN. Each has its own band edges and its own curves, along the line between the two charges' minima. A small v is a vacancy. These missed their lab check: half of 16 in HSE06 were 0.12 to 2.3 eV where the measured activation energy is under 0.09, so a high one doesn't show that the real capture is slow."], "members": [{"member": "(0/-1)", "note": "0 is never the stable charge."}, {"member": "(-1/-2)", "note": "HSE06's, DD-r²SCAN's and r²SCAN's rest on an extended curve.", "DD-r²SCAN": 0.08}]}]}